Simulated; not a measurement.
{"series": "Capture at the levels of Ta_Si in 4H-SiC", "what_changes": "the charge", "about": "These values are gathered from the members' own records, and the series may have further members that aren't given here. A pair of members is compared in the methods that have both. The methods disagree on it if two put it in opposite orders, each by more than any stated margin, and it's otherwise too close to tell if one is within that margin. Signs are counted likewise. A percentage is null where the mean size is within the margin. Agreement between methods doesn't show that they're right.", "quantities": [{"quantity": "the level above the valence band, in eV", "methods_and_checks": ["DFT, in supercells of 120 to 224 sites, with the screened hybrid HSE06, r²SCAN with 1/ε∞ of exact exchange (DD-r²SCAN), the middle-range hybrid HISS and plain r²SCAN. Each has its own band edges and its own curves, along the line between the two charges' minima. A small v is a vacancy. HSE06's levels passed their lab check, missing 55 measured ones, mostly in Si, Ge and GaN, by 0.13 eV on average (10% of the gap), while HISS's and r²SCAN's failed it. HSE06's differences within a host missed by 0.14 eV, nearly their own mean size, its only three in oxides were about 0.4 eV too shallow, and no gate oxide or silicon nitride was checked."], "members": [{"member": "(+1/0)", "note": "It lies on the quasi-cubic site of Si.", "HSE06": 2.51, "DD-r²SCAN": 2.65, "HISS": 2.78, "r²SCAN": 2.17}, {"member": "(0/-1)", "note": "It lies on the quasi-cubic site of Si. It's outside the gap in r²SCAN.", "HSE06": 3.12, "DD-r²SCAN": 3.28, "HISS": 3.51, "r²SCAN": 2.71}], "agreement": {"margin": 0.03, "all methods": {"on_each_member's_sign": {"agree": 2, "disagree": 0}, "on_each_pair's_order": {"disagree": 0}}, "DD-r²SCAN against HSE06": {"on_each_member's_sign": {"agree": 2, "disagree": 0}, "on_each_pair's_order": {"disagree": 0}, "mean_difference": 0.15, "mean_absolute_difference_as_percent_of_the_mean_size": 5.3, "mean_absolute_difference_in_changes_between_members_as_percent_of_their_mean_size": 3.3}, "HISS against HSE06": {"on_each_member's_sign": {"agree": 2, "disagree": 0}, "on_each_pair's_order": {"disagree": 0}, "mean_difference": 0.33, "mean_absolute_difference_as_percent_of_the_mean_size": 11.7, "mean_absolute_difference_in_changes_between_members_as_percent_of_their_mean_size": 19.7}, "r²SCAN against HSE06": {"on_each_member's_sign": {"agree": 2, "disagree": 0}, "on_each_pair's_order": {"disagree": 0}, "mean_difference": -0.375, "mean_absolute_difference_as_percent_of_the_mean_size": 13.3, "mean_absolute_difference_in_changes_between_members_as_percent_of_their_mean_size": 11.5}}}, {"quantity": "the mean of the two charges' relaxation energies, in eV", "methods_and_checks": ["DFT, in supercells of 120 to 224 sites, with the screened hybrid HSE06, r²SCAN with 1/ε∞ of exact exchange (DD-r²SCAN), the middle-range hybrid HISS and plain r²SCAN. Each has its own band edges and its own curves, along the line between the two charges' minima. A small v is a vacancy. These missed their lab check: 20 in HSE06, mostly in GaN, were too large by 0.17 eV on average (53% of their mean), as an offset and not a factor, though changes within a host were good to 28%."], "members": [{"member": "(+1/0)", "note": "It lies on the quasi-cubic site of Si.", "HSE06": 0.36, "DD-r²SCAN": 0.36, "HISS": 0.39, "r²SCAN": 0.33}, {"member": "(0/-1)", "note": "It lies on the quasi-cubic site of Si.", "HSE06": 0.34, "DD-r²SCAN": 0.36, "HISS": 0.38, "r²SCAN": 0.29}], "agreement": {"margin": 0.03, "all methods": {"on_each_member's_sign": {"agree": 2, "disagree": 0}, "on_each_pair's_order": {"agree": 0, "disagree": 0}}, "DD-r²SCAN against HSE06": {"on_each_member's_sign": {"agree": 2, "disagree": 0}, "on_each_pair's_order": {"agree": 0, "disagree": 0}, "mean_difference": 0.01, "mean_absolute_difference_as_percent_of_the_mean_size": 2.9, "mean_absolute_difference_in_changes_between_members_as_percent_of_their_mean_size": null}, "HISS against HSE06": {"on_each_member's_sign": {"agree": 2, "disagree": 0}, "on_each_pair's_order": {"agree": 0, "disagree": 0}, "mean_difference": 0.035, "mean_absolute_difference_as_percent_of_the_mean_size": 10.0, "mean_absolute_difference_in_changes_between_members_as_percent_of_their_mean_size": null}, "r²SCAN against HSE06": {"on_each_member's_sign": {"agree": 2, "disagree": 0}, "on_each_pair's_order": {"agree": 0, "disagree": 0}, "mean_difference": -0.04, "mean_absolute_difference_as_percent_of_the_mean_size": 11.4, "mean_absolute_difference_in_changes_between_members_as_percent_of_their_mean_size": null}}}, {"quantity": "the classical barrier to capturing an electron, in eV, where the level is in the gap and the curves give one under 2.5", "methods_and_checks": ["DFT, in supercells of 120 to 224 sites, with the screened hybrid HSE06, r²SCAN with 1/ε∞ of exact exchange (DD-r²SCAN), the middle-range hybrid HISS and plain r²SCAN. Each has its own band edges and its own curves, along the line between the two charges' minima. A small v is a vacancy. These missed their lab check: half of 16 in HSE06 were 0.12 to 2.3 eV where the measured activation energy is under 0.09, so a high one doesn't show that the real capture is slow."], "members": [{"member": "(+1/0)", "note": "It lies on the quasi-cubic site of Si. HSE06's, DD-r²SCAN's, HISS's and r²SCAN's rest on an extended curve.", "HSE06": 0.08, "r²SCAN": 0.02}, {"member": "(0/-1)", "note": "It lies on the quasi-cubic site of Si.", "HSE06": 0.08, "DD-r²SCAN": 0.01, "HISS": 0.03}]}]}